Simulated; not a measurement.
{"formula": "Ba2GeSe2S2", "space_group": "P2_1/m", "property": "refractive index and optical absorption", "method": {"name": "r²SCAN+rVV10 by independent particles, moved to HSE06's gap, without excitons, local fields, phonons or spin–orbit coupling", "program": "dft", "known_error": "In our tests on 54 crystals with direct gaps over 1.2 eV, it missed the refractive index measured below the gap by 3% on average, while Abbe numbers were about a quarter too high, and absorption near the edge was often only half the measured."}, "notes": ["The onsets share the error of HSE06's gap. In our tests on 150 semiconductors to which it gave 1 to 4 eV, HSE06 missed the measured gap by 0.3 eV on average, and was up to about 1 eV too narrow in ionic ones.", "The remaining notes are on the crystal's structure and ground state.", "The gap in r²SCAN+rVV10 is typically 20 to 30% too narrow, by our tests."], "values": {"refractive_index_at_long_wavelengths": 2.29, "electronic_permittivity": 5.22, "refractive_index_at_589_nm": 2.4, "refractive_index_at_589_nm_by_polarisation": {"along b": 2.35, "nearly perpendicular to the bc plane": 2.37, "at 5° from c": 2.48}, "birefringence_at_long_wavelengths": 0.109, "birefringence_at_589_nm": 0.129, "abbe_number": 14, "onset_of_direct_absorption_at_1_per_μm_eV": 3.13, "onset_above_band_gap_eV": 0.25, "onset_of_direct_absorption_at_10_per_μm_eV": 3.75, "direct_absorption_at_589_nm_per_μm": 0, "efficiency_of_an_ideal_solar_cell_0.5_μm_thick_by_direct_absorption_percent": 4.2}, "structure": {"cell": {"a": 6.955, "b": 6.854, "c": 8.992, "beta": 108.91}, "sites": [["Ba", "2e", 0.211, 0.25, 0.0464], ["Ba", "2e", 0.2632, 0.25, 0.5682], ["Ge", "2e", 0.7918, 0.25, 0.208], ["Se", "2e", 0.592, 0.25, 0.3745], ["Se", "2e", 0.6297, 0.25, 0.9336], ["S", "4f", 0.0013, 0.0031, 0.734]], "relaxed_in": "r²SCAN+rVV10", "starting_structure": "a calculated one from the Open Quantum Materials Database"}, "ground_state": {"method": "r²SCAN+rVV10", "program": "dft", "energy_above_hull_meV_per_atom": 0, "magnetic_order": "none"}, "notes_on_the_results": {"notes": ["Every transition is moved up by 0.61 eV, which makes the least direct gap 2.87 eV, as in HSE06. That is also its band gap.", "The transition across r²SCAN+rVV10's least direct gap, at Γ, is weak: its Kane energy 2|p|²/m is 0.74 eV, as a mean over polarisations. The first transition at that point whose mean Kane energy is 1 eV or more lies 0.54 eV higher.", "Some polarisation reaches 1 per μm at 2.90 eV, and at 3.33 eV all of them do, a spread of 0.44 eV. The first polarisation lies along b and the last at 22° from c, 90° apart.", "Up to 10 eV, the mean ε₂, smoothed, has peaks of 2.9 at 4.4 eV and 11 at 6.9 eV.", "Sunlight (AM1.5G) offers 2.6 mA/cm² above the band gap of 2.87 eV, of which a film 500 nm thick on a mirror, with no reflection at its front, absorbs 1.8. With only the radiative loss of a perfect absorber with that gap, a film's efficiency would be 4.2%."]}, "run_times": {"this_property": ["HSE06 single point with band energies (14 atoms, 24 k-points, bands at 2 k-points): 33 s on 16 vCPUs (AMD EPYC).", "r²SCAN+rVV10 single point with independent-particle optics, 2 runs (14 atoms, 48 k-points): 34 s (1 k-point for the optics, 47 empty bands) and 11 min (92 empty bands) on 4 vCPUs (AMD EPYC).", "Together these used 54 vCPU-minutes."]}}